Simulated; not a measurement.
{"formula": "BiScCr2O6", "space_group": "R3", "property": "piezoelectric response", "method": {"name": "r²SCAN+U (U = 1 eV on Cr), from the Berry phases and stresses of strained cells, the Born charges and the vibrations at Γ, at 0 K, with those charges from Berry phases, and with the electronic permittivity in HSE06, in its magnetic order", "program": "dft", "known_error": "In our tests of r²SCAN on three crystals like wurtzite, d₃₃ was 2 to 20% from the measured one, and a soft crystal's coefficients, or those whose electrons' and atoms' parts largely cancel, can be much further off; none of those tests was on a magnet."}, "notes": ["Perturbation theory here doesn't take r²SCAN with spin, so the electronic permittivity, on which k² and g rest in part, is HSE06's. In our tests HSE06's electronic permittivity was 5% below the measured one in MnO, and 7 to 25% below PBEsol+U's in four oxides.", "The coefficients are the independent ones of one domain, in Voigt's notation, with x along a and y in the plane of a and b. e is for a held strain, and d for a free crystal. Both change sign in the inverted crystal.", "The values leave out spin–orbit coupling.", "The remaining notes are on the crystal's structure and ground state.", "In our tests on oxides, the gap in r²SCAN with a U missed measured ones by 0.5 eV on average, and was about as often too wide as too narrow.", "With spin–orbit coupling a gap in r²SCAN+U is usually too narrow, so it needn't be nearer the real one than the gap without.", "r²SCAN+U can choose the wrong magnetic order, or give one to a crystal that really has none."], "structure": {"cell": {"a": 5.352, "c": 13.627}, "sites": [["Bi", "3a", 0, 0, 0], ["Sc", "3a", 0, 0, 0.4844], ["Cr", "3a", 0, 0, 0.2731], ["Cr", "3a", 0, 0, 0.7761], ["O", "9b", 0.0139, 0.6294, 0.5331], ["O", "9b", 0.0201, 0.4318, 0.0361]], "relaxed_in": "r²SCAN+U (U = 1 eV on Cr)", "starting_structure": "a calculated one from the Alexandria database"}, "values": {"largest_longitudinal_e_C_per_m2": 2.04, "largest_longitudinal_d_pC_per_N": 10.6, "largest_shear_d_pC_per_N": 9.5, "size_of_hydrostatic_d_pC_per_N": 8.9, "largest_longitudinal_g_mV_m_per_N": 50.5, "largest_thickness_coupling_k2_percent": 9.4, "largest_shear_thickness_coupling_k2_percent": 3.8, "largest_clamped_film_e31f_C_per_m2": 0.95, "largest_harvesting_figure_GPa": 4.3, "e_C_per_m2": {"e11": 0.11, "e14": -0.16, "e15": 0.03, "e22": 0.17, "e31": -0.79, "e33": -2.04}, "d_pC_per_N": {"d11": 0.6, "d14": -1.5, "d15": 0.0, "d22": 1.0, "d31": 0.9, "d33": -10.6}, "elastic_constants_GPa": {"C11": 319, "C12": 154, "C13": 113, "C33": 211, "C44": 97.8, "C14": -11.6, "C15": 1.7}}, "ground_state": {"method": "r²SCAN+U", "program": "dft", "energy_above_hull_meV_per_atom": 71, "magnetic_order": "antiferromagnetic"}, "notes_on_the_results": {"notes": ["The longitudinal e is largest in size along c, at −2.04 C/m². Of that, +0.30 comes from the electrons with the atoms held, and −2.34 from the atoms' shifts, to which the vibration at 127 cm⁻¹ (52% Bi, 20% O and 20% Cr, by kinetic energy) gives −1.46.", "A plate's most nearly longitudinal thickness vibration has a coupling k² of up to 9.4%, with the plate's normal along c. Along it, the static permittivity with the cell held is 21.4, and the stiffness against stretching is 211 GPa. A shear thickness vibration's k² is up to 3.8%, with the normal along (x, y, z) = (−0.02, 0.52, 0.86). Its motion is along (x, y, z) = (0.01, 0.75, −0.66), with an e of 0.77 C/m² in size and a stiffness at zero field of 77.5 GPa. The static permittivity along that normal is 22.1.", "In a film that its substrate holds in the plane, the transverse coefficient e₃₁,f, which is the charge on its faces for a stretch in the plane, is up to 0.95 C/m² in size, with the film's normal along (x, y, z) = (0.26, 0.74, 0.62). With that normal, e₃₁,f is −0.95 C/m² for a stretch along (x, y, z) = (−0.48, −0.46, 0.75), against −0.13 for one across that. Of the −0.95, +0.11 comes from the electrons with the atoms held, and −1.06 from the atoms' shifts, to which the vibration at 127 cm⁻¹ (52% Bi, 20% O and 20% Cr, by kinetic energy) gives −0.57. The harvesting figure e₃₁,f²/ε is up to 4.3 GPa, with the normal along (x, y, z) = (0.26, 0.74, 0.62), where the film's relative permittivity is 23.5.", "In size, the largest longitudinal d is 10.6 pC/N, along c. The largest voltage coefficient g of a plate with electrodes on its faces, which is d over the free crystal's permittivity, both along its normal, is 50.5 mV m/N, along c. The largest shear coefficient of any cut is 9.5 pC/N in size, with the field along (x, y, z) = (−0.42, −0.42, 0.80), and the shear in a plane that contains the field. The hydrostatic coefficient, which is the polarisation that an equal pressure on all sides gives, is 8.9 pC/N in size. For a field along the polar axis, in whichever sense gives the larger result, the least of the three principal strain coefficients is −0.9 pC/N.", "For comparison, the crystal was relaxed again and calculated wholly in PBEsol, with a U of 2.8 eV on Cr. Its volume there is 1.1% smaller. Its gap on the k-mesh is then 2.22 eV. That gives a largest longitudinal e of 2.08 C/m² and d of 12.3 pC/N. That relaxation, and any run in PBEsol with phonons or Berry phases, count in this record's times, but not in its values."]}, "run_times": {"this_property": ["r²SCAN+U finite-difference Γ-point phonons with their ground state (20 atoms, 64 k-points, spin-polarised): 7.3 min on 16 vCPUs (Intel Xeon).", "r²SCAN+U single point with Berry-phase polarisation, 26 runs (20 atoms, spin-polarised): from 18 s (5×5×5 k-mesh) to 1.9 min (6×6×6 k-mesh) on 16 vCPUs, summing to 29 min.", "HSE06 single point (20 atoms, 25 k-points, spin-polarised): 34 s on 16 vCPUs (Intel Xeon).", "HSE06 DFPT permittivity and Born charges with their ground state (20 atoms, 25 k-points, further k-points of its own for the field's response, spin-polarised): 4.5 min on 32 vCPUs (Intel Xeon).", "PBEsol+U single point (20 atoms, 49 k-points, spin-polarised): 6 s on 4 vCPUs (AMD EPYC).", "PBEsol+U single point (20 atoms, 196 k-points, spin-polarised): 16 s on 16 vCPUs (Intel Xeon).", "PBEsol+U relaxation (20 atoms, 49 k-points, spin-polarised, 6 steps): 14 s on 16 vCPUs (Intel Xeon).", "PBEsol+U single point with band energies, 2 runs (20 atoms, 196 k-points, spin-polarised): 21 s (bands at 10 k-points) and 32 s (bands at 47 k-points) on 16 vCPUs (Intel Xeon).", "PBEsol+U DFPT Γ-point phonons, permittivity and Born charges with their ground state (20 atoms, 64 k-points, further k-points of its own for the field's response, spin-polarised): 3.8 min on 16 vCPUs (Intel Xeon).", "PBEsol+U single point with Berry-phase polarisation (20 atoms, 5×5×5 k-mesh, spin-polarised): 1.8 min on 4 vCPUs (Intel Xeon).", "PBEsol+U single point with Berry-phase polarisation, 4 runs (20 atoms, 5×5×5 k-mesh, spin-polarised): 31 to 46 s each on 16 vCPUs (Intel Xeon), summing to 2.6 min.", "Together these used 15 vCPU-hours."]}}